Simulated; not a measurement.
{"property": "how strain changes a point defect's energies", "host": "C11b MoSi2", "formula": "MoSi2", "defect": "Ta on a site of Mo", "symbol": "Ta_Mo", "method": "Plane-wave PAW DFT, in a supercell of 108 sites with 6×6×4 k-points, Methfessel–Paxton smearing of 0.2 eV and the defect's own symmetry, at 0 K and without vibrations, dispersion or spin–orbit coupling. It started on that site and was rattled and relaxed, and no other site was searched. PBEsol relaxed the atoms to 0.005 eV/Å without strain, and to 0.01 at each strain of the series. r²SCAN and RPBE each moved the atoms again, without strain. Each method has its own lattice and elastic constants, and its cutoff's middle is 390 eV in PBEsol, 450 eV in r²SCAN and 390 eV in RPBE. Each relaxed cell was searched for lower electronic states of that symmetry. A strained one starts from the unstrained structure and magnetic order, so another form may come lower under strain. Dipoles come from the stress less the perfect supercell's, averaged over the defect's own symmetry.", "known_error": "On about 4×4×4 k-points the main method (PBEsol, or RPBE in Fe, Co and Ni) missed 63 measured volumes of solutes and vacancies in elemental metals by just over 25% of their mean size on average, with every clear sign right, which narrowly fails a mark that was set beforehand. It was worst in iron and for both vacancies that were checked, whose contractions came out about twice the measured ones. No compound was checked. The series' departures from straight lines depend on the k-mesh, and are unsure.", "definitions": "Strain and stress are positive in tension. The conventional cell's a lies along x and its b in the plane of x and y, and tensors are listed as xx, yy, zz, yz, xz and xy. The elastic dipole is minus the formation energy's slope in the strain, with the atoms' chemical potentials fixed. The relaxation volume is that energy's slope in the pressure, where 1 Å³ is 6.24 meV/GPa. It's the crystal's change of volume at a fixed number of sites. An atom's listed neighbours are only its nearest, and may leave out bonds that are over about a tenth longer. Under biaxial strain the crystal is a film on the named plane with a free face, and under uniaxial stress a bar along the named direction with free sides, both by linear elasticity.", "notes": ["In this host the slopes under biaxial strain or uniaxial stress may depend on the k-mesh. In three of eight repeats on a finer k-mesh in non-cubic metals, a single defect's slope under biaxial strain or uniaxial stress moved by 12 to 17%, while its volume held."], "host_crystal": {"space_group": "I4/mmm", "a_b_c_Å": {"PBEsol": [3.19, 3.19, 7.82], "r²SCAN": [3.202, 3.202, 7.818], "RPBE": [3.231, 3.231, 7.904]}, "volume_per_atom_Å3": {"PBEsol": 13.27, "r²SCAN": 13.36, "RPBE": 13.75}, "bulk_modulus_GPa": {"PBEsol": 219, "r²SCAN": 218, "RPBE": 198}, "elastic_constants_in_PBEsol_GPa": {"C11": 416, "C12": 121, "C13": 95, "C33": 523, "C44": 206, "C66": 201}}, "structure_in_PBEsol": {"point_group_within_0.04_Å": "4/mmm", "in_words": "One Ta has 10 Si at 2.61 to 2.62 Å, and lies on a site of Mo, which in the perfect crystal has 10 neighbours at a mean 2.60 Å.", "nearest_atoms_Å": ["Ta 0.00 0.00 0.00", "Si 0.00 0.00 2.62", "Si 1.60 -1.60 -1.30", "Si 1.60 -1.60 1.30", "Si -1.60 1.60 -1.30", "Si -1.60 1.60 1.30", "Si -1.60 -1.60 -1.30", "Si -1.60 -1.60 1.30", "Si 0.00 0.00 -2.62", "Si 1.60 1.60 -1.30", "Si 1.60 1.60 1.30"]}, "Bader_charges_and_volumes_in_PBEsol": "Ta +0.62 e and 13.8 Å³; the perfect host's Mo +0.04 e and 14.7 Å³; the perfect host's Si -0.02 e and 12.6 Å³", "elastic_dipole_eV": {"PBEsol": [2.9, 2.9, 7.0, 0.0, 0.0, 0.0], "r²SCAN": [2.6, 2.6, 7.5, 0.0, 0.0, 0.0], "RPBE": [2.8, 2.8, 7.0, 0.0, 0.0, 0.0]}, "relaxation_volume_Å3": {"PBEsol": 3.0, "r²SCAN": 2.9, "RPBE": 3.3}, "slopes_of_the_formation_energy": {"meV_per_%_of_biaxial_strain": {"(0 0 1)": {"PBEsol": -32, "r²SCAN": -26, "RPBE": -32}}, "meV_per_%_of_strain_under_uniaxial_stress": {"[1 0 0]": {"PBEsol": -12, "r²SCAN": -10, "RPBE": -12}}}, "agreement_of_the_methods": "Each of the defect's volumes and slopes has 3 methods. Of the 3 that aren't close to zero, they agree on every sign, and their range is a median 19% of the largest size.", "series_in_PBEsol": {"hydrostatic_pressure": {"volume_change_%": [-1.5, 0.0, 1.5], "pressure_GPa": [3.39, 0.0, -3.16], "defect": {"change_in_formation_energy_meV": [62, 0, -60], "mean_distance_from_Ta_to_its_10_nearest_Si_Å": [2.6, 2.613, 2.625]}}, "biaxial_strain_on_(0 0 1)": {"strain_%": [-2.0, -1.0, 0.0, 1.0, 2.0], "stress_GPa": [-10.84, -5.22, 0.0, 4.82, 9.27], "volume_change_per_unit_strain": 1.64, "defect": {"change_in_formation_energy_meV": [74, 34, 0, -30, -59], "mean_distance_from_Ta_to_its_10_nearest_Si_Å": [2.589, 2.601, 2.613, 2.625, 2.638]}}, "uniaxial_stress_along_[1 0 0]": {"strain_%": [-1.0, 0.0, 1.0], "stress_GPa": [-3.78, 0.0, 3.65], "volume_change_per_unit_strain": 0.61, "defect": {"change_in_formation_energy_meV": [9, 0, -15], "mean_distance_from_Ta_to_its_10_nearest_Si_Å": [2.609, 2.613, 2.618]}}}, "run_times": ["PBEsol relaxation, in the DFT code (108 atoms): 25 s on 32 vCPUs (AMD EPYC).", "PBEsol relaxation and search for lower states of the perfect supercell, in the DFT code (108 atoms): 67 s on 32 vCPUs (AMD EPYC).", "PBEsol relaxation and search for lower states, in the DFT code (108 atoms): 236 s on 32 vCPUs (AMD EPYC).", "PBEsol relaxations and searches for lower states under strain of the perfect supercell, in the DFT code, 3 runs (108 atoms): 133 to 243 s each on 32 vCPUs (AMD EPYC).", "PBEsol relaxations and searches for lower states under strain, in the DFT code, 3 runs (108 atoms): 461 to 750 s each on 32 vCPUs (AMD EPYC).", "r²SCAN relaxation and search for lower states of the perfect supercell, in the DFT code (108 atoms): 162 s on 32 vCPUs (AMD EPYC).", "r²SCAN relaxation and search for lower states, in the DFT code (108 atoms): 373 s on 32 vCPUs (AMD EPYC).", "RPBE relaxation and search for lower states of the perfect supercell, in the DFT code (108 atoms): 75 s on 32 vCPUs (AMD EPYC).", "RPBE relaxation and search for lower states, in the DFT code (108 atoms): 507 s on 32 vCPUs (Intel Xeon)."]}